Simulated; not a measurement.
{"subject": "A step of wet etching: the Si–Si bond of Si(OSiH₃)(SiH₃)₂–SiH₃, attacked in water by OH⁻, with 3 further water molecules", "context": "The cluster is a free molecule that stands for one site of silicon under its native oxide, with no lattice to hold it. The etchant is met in TMAH, KOH and ammonia baths. Clusters and etchants are crossed systematically, so this needn't be a workable etch, and one step's rate isn't a film's etch rate.", "cluster_smiles": "[SiH3]O[Si:1]([SiH3])([SiH3])[SiH3:2]", "etchant_smiles": "[OH-:3]", "numbered_atoms": "1 is the centre, 2 leaves it, and 3 or an atom like it attacks. Protons on N, O, S and halogens are free to move, so the names are of the starting forms.", "total_charge": -1, "method": {"search": "A learned potential (OrbMol-v2), with a correction for the solvent that we fitted to DFT, searched at random for the complexes, intermediates and saddles, with protons passing directly or by way of the other molecules. It kept only paths on which the named etchant breaks the named bond, though a water may bind the centre too, and which leave the cluster's other bonds whole. So an attack by another of the molecules, on another bond or on a capping group may be faster. Most of that search ran on a quicker network that we taught to copy the potential, which then refined the lowest. All structures are closed shells, so no path by way of radicals, or of the solid's own electrons and holes, was searched.", "structures_and_vibrations": "B3LYP-D4 in PySCF, in a C-PCM continuum of water with SMD's radii (but at least 2 Å for metals), then converged the lowest candidates, followed each saddle downhill to both its ends by relaxations in short steps, and gave the vibrations, by differences of its forces. Its basis is def2-SVP on H to F, and def2-TZVP on heavier atoms without the main groups' f functions, with diffuse functions on N, chalcogens and halogens. Every structure, vibration and energy here is from DFT or beyond. ", "energies": "Final energies are single points by PySCF, in the def2-TZVPD basis with density fitting, in SMD's continuum of water at 25 °C, with SMD18's radii for Br and I and at least 2 Å for each metal. Elements past Kr have def2's scalar-relativistic core potentials, and there is no other relativity, no spin–orbit coupling and no counterpoise correction. The second continuum is C-PCM, with 1.2 times the van der Waals radii (1.32 Å for H, and at least 2.4 Å for metals) and no surface tensions. The values in a vacuum are on the same structures. There most ions with two or more negative charges don't bind their last electrons, which only the basis holds in. CCSD(T) is a composite estimate of its basis limit in a vacuum, with ωB97M-V's solvation energy added: Hartree–Fock in quadruple zeta, MP2's correlation extrapolated from triple and quadruple zeta (both by PySCF), and Psi4's DLPNO-CCSD(T) less its local MP2 in triple zeta, with its normal cut-offs, but for a tight one on pairs and looser ones on triples. The bases are jun-cc-pV(n+d)Z for H, B to F and Al to Cl, cc-pwCVnZ for the d block, and aug-cc-pwCVnZ less its highest diffuse shell for the heavier p block, with core potentials from Cu on. The d block's outer cores and the heavier p block's d shells are correlated, and other cores are frozen. On 14 small reactions of ours, the local approximation was 0.014 eV (0.6% of their mean size) from canonical CCSD(T) on average, and at most 0.04 eV (3%), and bound every complex a little too weakly.", "charges_and_bond_orders": "Charges, Wiberg's bond orders (both in intrinsic atomic orbitals) and frontier levels are ωB97M-V's in SMD. Atoms are numbered by their lines in that point's own structure, and angles are in degrees.", "free_energies": "A free energy adds to each method's energy the zero-point and thermal terms of a rigid rotor and harmonic oscillator, with Grimme's free-rotor entropy for soft modes, at 1 mol/L. Each state is the lowest arrangement that was found for it, with no symmetry number or entropy of conformers, so values are for one bond. Changes of conformer and of hydrogen bonds, the moves of protons away from an intermediate's centre or within the reactants' and products' complexes, and a metal's uptake of water are all taken to be fast.", "barriers_and_rates": "The barrier is the largest rise in free energy along the path, from the separate reactants, their complex, or any intermediate that is reached before that rise's top. B3LYP-D4, with estimated thermal terms, judges which minima off the path are so reached. But where such a minimum seemed deep enough to raise the barrier, and its way in lay within about 30 kJ/mol of that top, ωB97M-V at 25 °C settles it for all methods. Every method's barrier is along the path that is lowest by ωB97M-V, which needn't be its own lowest. Rates are Eyring's, with no tunnelling or recrossing. The continuum is that of pure water at 25 °C at every temperature, which is a rough stand-in for a hot or concentrated bath, and its own entropy is counted in the energy. Bringing molecules together costs a gas's entropy here, so a barrier from the separate reactants probably grows too fast with temperature, by roughly 15 kJ/mol in 100 K, and these rates give no reliable activation energy."}, "known_errors": "These calculations missed their check against measurements, in every method. On 31 measured rates of molecules in water, ωB97M-V's barriers are 13 kJ/mol (17%) off on average, which is over a hundredfold in rate. It orders 49 of 53 clearly different pairs of molecules' rates rightly, but its differences are about as far off as the measured ones are large. Against 19 etch rates of Si, Ge and their compounds, each taken as one site's barrier, it's 27 kJ/mol (30%) off, and orders only 16 of 21 clear pairs rightly, so it doesn't predict selectivities. Its 22 activation energies are 30 kJ/mol (51%) too low on average. No molecule tested an oxidation, fluoride's attack on Si, or any bond of Si or Ge but Si–O, and nothing tested HfO₂, ZrO₂, a low-k film or any III–V compound but AlN. For Si–Si and Si–H bonds, ωB97M-V's barriers are 4 kJ/mol (5%) off on average against five etch rates of silicon, in baths with no oxidant. Water's own path also runs in such a bath, so a barrier above water's doesn't mean that this etchant slows the step. In our own tests, three new searches in place of the one, with an earlier and less thorough way of following them up, moved 102 barriers by 4 kJ/mol (6%) on average, 13 of them by over 10, and by at most 26. Converging and vibrating the structures again in a triple-zeta basis on every atom moved 21 smaller cases' barriers by 1.2 kJ/mol (1.4%) on average, and by at most 4. The forces leave out the grid's response. Adding it, on a finer grid, moved 34 structures' free energies by 0.3 kJ/mol on average (0.4% of a typical barrier), and by at most 3.", "separate_reactants": {"about": "The zero of every level is the cluster alone at 1 mol/L, and the etchant together with its waters at 1 mol/L, each in the continuum.", "cluster": {"centre": "Si3", "centre's_charge": 0.5, "centre's_neighbours": [{"atoms": "Si3–Si6", "group": "SiH₃, which leaves", "length_ang": 2.354, "bond_order": 0.96, "charge": 0.36}, {"atoms": "Si3–O2", "group": "O(Si)", "length_ang": 1.665, "bond_order": 0.71, "charge": -1.0, "hydrogen_bonds_accepted": 0, "angle_from_the_leaving_atom": 110}, {"atoms": "Si3–Si4", "group": "SiH₃", "length_ang": 2.354, "bond_order": 0.96, "charge": 0.36, "angle_from_the_leaving_atom": 109}, {"atoms": "Si3–Si5", "group": "SiH₃", "length_ang": 2.349, "bond_order": 0.97, "charge": 0.39, "angle_from_the_leaving_atom": 110}], "highest_filled_eV": -9.349, "lowest_empty_eV": 0.7}, "etchant_with_its_waters": {"molecules": "OH⁻ + 3 H₂O", "highest_filled_eV": -9.85}}, "mechanism": "associative: the centre takes a new group, and the bond breaks afterwards", "lowest_path_found": [{"point": "saddle 1", "what": "Between the two ends of its descents, Si3–O7 forms and H27 moves from O7 to O9.", "unstable_mode_per_cm": "430i", "that_mode_mostly_changes": ["O9–H27", "O7–H27"], "free_energy_at_25_C_kJ_per_mol": {"ωB97M-V": 30.5, "PBE0-D3(BJ)": 36.2, "r²SCAN-D4": 28.8, "LC-ωPBE-D3(BJ)": 35.6, "ωB97M-V in C-PCM": 30.7}, "energy_without_thermal_terms_by_ωB97M-V_kJ_per_mol": -33.6, "centre": "Si3", "centre's_charge": 0.5, "centre's_neighbours": [{"atoms": "Si3–Si6", "group": "SiH₃, which leaves", "length_ang": 2.346, "bond_order": 0.96, "charge": 0.38}, {"atoms": "Si3–O2", "group": "O(Si)", "length_ang": 1.696, "bond_order": 0.65, "charge": -1.02, "hydrogen_bonds_accepted": 0, "angle_from_the_leaving_atom": 106}, {"atoms": "Si3–Si4", "group": "SiH₃", "length_ang": 2.34, "bond_order": 0.97, "charge": 0.4, "angle_from_the_leaving_atom": 114}, {"atoms": "Si3–Si5", "group": "SiH₃", "length_ang": 2.351, "bond_order": 0.96, "charge": 0.37, "angle_from_the_leaving_atom": 112}, {"atoms": "Si3–O7", "group": "OH₂", "length_ang": 2.682, "bond_order": 0.1, "charge": -0.81, "hydrogen_bonds_accepted": 1, "angle_from_the_leaving_atom": 73}], "other_changing_bonds": [{"atoms": "O7–H27", "length_ang": 1.143, "bond_order": 0.5}, {"atoms": "O9–H27", "length_ang": 1.298, "bond_order": 0.36}]}, {"point": "intermediate 1", "what": "an adduct", "molecules": "Si₅H₁₃O₂⁻ + 3 H₂O", "free_energy_at_25_C_kJ_per_mol": {"ωB97M-V": 12.3, "PBE0-D3(BJ)": 23.5, "r²SCAN-D4": 19.8, "LC-ωPBE-D3(BJ)": 21.6, "ωB97M-V in C-PCM": 7.9}, "energy_without_thermal_terms_by_ωB97M-V_kJ_per_mol": -65.6, "centre": "Si3", "centre's_charge": 0.57, "centre's_neighbours": [{"atoms": "Si3–Si6", "group": "SiH₃, which leaves", "length_ang": 2.348, "bond_order": 0.95, "charge": 0.36}, {"atoms": "Si3–O2", "group": "O(Si)", "length_ang": 1.853, "bond_order": 0.45, "charge": -1.05, "hydrogen_bonds_accepted": 0, "angle_from_the_leaving_atom": 87}, {"atoms": "Si3–Si4", "group": "SiH₃", "length_ang": 2.355, "bond_order": 0.94, "charge": 0.34, "angle_from_the_leaving_atom": 119}, {"atoms": "Si3–Si5", "group": "SiH₃", "length_ang": 2.348, "bond_order": 0.94, "charge": 0.35, "angle_from_the_leaving_atom": 120}, {"atoms": "Si3–O7", "group": "OH", "length_ang": 1.911, "bond_order": 0.42, "charge": -0.86, "hydrogen_bonds_accepted": 2, "angle_from_the_leaving_atom": 93}]}, {"point": "saddle 2", "what": "Between the two ends of its descents, Si3–Si6 breaks.", "unstable_mode_per_cm": "31i", "that_mode_mostly_changes": ["Si3–Si6"], "free_energy_at_25_C_kJ_per_mol": {"ωB97M-V": 19.8, "PBE0-D3(BJ)": 32.5, "r²SCAN-D4": 29.4, "LC-ωPBE-D3(BJ)": 41.8, "ωB97M-V in C-PCM": 13.7}, "energy_without_thermal_terms_by_ωB97M-V_kJ_per_mol": -45.3, "centre": "Si3", "centre's_charge": 1.04, "centre's_neighbours": [{"atoms": "Si3–Si6", "group": "SiH₃, which leaves", "length_ang": 3.747, "bond_order": 0.06, "charge": -0.28}, {"atoms": "Si3–O2", "group": "O(Si)", "length_ang": 1.665, "bond_order": 0.72, "charge": -0.99, "hydrogen_bonds_accepted": 1, "angle_from_the_leaving_atom": 165}, {"atoms": "Si3–Si4", "group": "SiH₃", "length_ang": 2.358, "bond_order": 0.93, "charge": 0.33, "angle_from_the_leaving_atom": 83}, {"atoms": "Si3–Si5", "group": "SiH₃", "length_ang": 2.359, "bond_order": 0.92, "charge": 0.3, "angle_from_the_leaving_atom": 75}, {"atoms": "Si3–O7", "group": "OH", "length_ang": 1.666, "bond_order": 0.71, "charge": -0.9, "hydrogen_bonds_accepted": 1, "angle_from_the_leaving_atom": 62}], "other_imaginary_modes_counted_as_real_per_cm": ["14i"]}, {"point": "intermediate 2", "what": "an intermediate with the bond broken and a new group on the centre", "molecules": "Si₄H₁₀O₂ + SiH₃⁻ + 3 H₂O", "free_energy_at_25_C_kJ_per_mol": {"ωB97M-V": 6.7, "PBE0-D3(BJ)": 17.7, "r²SCAN-D4": 12.0, "LC-ωPBE-D3(BJ)": 28.0, "ωB97M-V in C-PCM": 2.7}, "energy_without_thermal_terms_by_ωB97M-V_kJ_per_mol": -58.0, "centre": "Si3", "centre's_charge": 1.03, "centre's_neighbours": [{"atoms": "Si3–Si6", "group": "SiH₃, which leaves", "length_ang": 3.94, "bond_order": 0, "charge": -0.23}, {"atoms": "Si3–O2", "group": "O(Si)", "length_ang": 1.656, "bond_order": 0.71, "charge": -1.01, "hydrogen_bonds_accepted": 0, "angle_from_the_leaving_atom": 93}, {"atoms": "Si3–Si4", "group": "SiH₃", "length_ang": 2.347, "bond_order": 0.95, "charge": 0.35, "angle_from_the_leaving_atom": 156}, {"atoms": "Si3–Si5", "group": "SiH₃", "length_ang": 2.358, "bond_order": 0.92, "charge": 0.31, "angle_from_the_leaving_atom": 70}, {"atoms": "Si3–O7", "group": "OH", "length_ang": 1.66, "bond_order": 0.76, "charge": -0.88, "hydrogen_bonds_accepted": 2, "angle_from_the_leaving_atom": 51}]}, {"point": "saddle 3", "what": "Between the two ends of its descents, H23 moves from O7 to Si6.", "unstable_mode_per_cm": "781i", "that_mode_mostly_changes": ["Si6–H23", "O7–H23"], "free_energy_at_25_C_kJ_per_mol": {"ωB97M-V": 5.1, "PBE0-D3(BJ)": 12.9, "r²SCAN-D4": 2.9, "LC-ωPBE-D3(BJ)": 23.9, "ωB97M-V in C-PCM": 1.0}, "energy_without_thermal_terms_by_ωB97M-V_kJ_per_mol": -51.6, "note": "By ωB97M-V, with the thermal terms, it lies under a neighbouring minimum, and so is no barrier from that side.", "centre": "Si3", "centre's_charge": 1.03, "centre's_neighbours": [{"atoms": "Si3–Si6", "group": "SiH₃, which leaves", "length_ang": 3.939, "bond_order": 0, "charge": -0.1}, {"atoms": "Si3–O2", "group": "O(Si)", "length_ang": 1.661, "bond_order": 0.7, "charge": -1.01, "hydrogen_bonds_accepted": 0, "angle_from_the_leaving_atom": 96}, {"atoms": "Si3–Si4", "group": "SiH₃", "length_ang": 2.348, "bond_order": 0.94, "charge": 0.35, "angle_from_the_leaving_atom": 153}, {"atoms": "Si3–Si5", "group": "SiH₃", "length_ang": 2.361, "bond_order": 0.92, "charge": 0.3, "angle_from_the_leaving_atom": 72}, {"atoms": "Si3–O7", "group": "OH", "length_ang": 1.644, "bond_order": 0.8, "charge": -0.91, "hydrogen_bonds_accepted": 2, "angle_from_the_leaving_atom": 48}], "other_changing_bonds": [{"atoms": "Si6–H23", "length_ang": 1.931, "bond_order": 0.44}, {"atoms": "O7–H23", "length_ang": 1.155, "bond_order": 0.47}]}, {"point": "the products' complex", "molecules": "Si₄H₉O₂⁻ + SiH₄ + 3 H₂O", "free_energy_at_25_C_kJ_per_mol": {"ωB97M-V": -106.8, "PBE0-D3(BJ)": -82.2, "r²SCAN-D4": -97.3, "LC-ωPBE-D3(BJ)": -92.3, "ωB97M-V in C-PCM": -104.3}, "energy_without_thermal_terms_by_ωB97M-V_kJ_per_mol": -160.9, "centre": "Si3", "centre's_charge": 1.08, "centre's_neighbours": [{"atoms": "Si3–Si6", "group": "SiH₄, which leaves", "length_ang": 4.142, "bond_order": 0, "charge": 0.57}, {"atoms": "Si3–O2", "group": "O(Si)", "length_ang": 1.669, "bond_order": 0.67, "charge": -1.01, "hydrogen_bonds_accepted": 0}, {"atoms": "Si3–Si4", "group": "SiH₃", "length_ang": 2.37, "bond_order": 0.89, "charge": 0.27}, {"atoms": "Si3–Si5", "group": "SiH₃", "length_ang": 2.362, "bond_order": 0.9, "charge": 0.29}, {"atoms": "Si3–O7", "group": "O", "length_ang": 1.603, "bond_order": 0.93, "charge": -1.02, "hydrogen_bonds_accepted": 3}], "imaginary_modes_counted_as_real_per_cm": ["6i"]}], "barrier": {"at_25_C_kJ_per_mol": {"ωB97M-V": 30.5, "PBE0-D3(BJ)": 36.2, "r²SCAN-D4": 29.4, "LC-ωPBE-D3(BJ)": 41.8, "ωB97M-V in C-PCM": 30.7}, "range_over_the_methods_kJ_per_mol": 12.4, "that_range_as_percent_of_ωB97M-V's_barrier": 41, "by_ωB97M-V_it_runs": "from the separate reactants to saddle 1", "its_parts_by_ωB97M-V_kJ_per_mol": {"energy_in_a_vacuum": -90.2, "the_continuum": 56.7, "zero_point_energy": 5.2, "thermal_enthalpy": -3.5, "minus_T_times_entropy": 62.3}, "the_same_rise_by_the_structures'_B3LYP-D4_kJ_per_mol": 41.4}, "rates": [{"celsius": 25, "barrier_by_ωB97M-V_kJ_per_mol": 30.5, "log10_of_the_rate_per_second_with_1_mol_per_L_of_etchant": {"ωB97M-V": 7.5, "PBE0-D3(BJ)": 6.4, "r²SCAN-D4": 7.6, "LC-ωPBE-D3(BJ)": 5.5, "ωB97M-V in C-PCM": 7.4}, "log10_of_the_dilute_rate_constant_from_the_separate_reactants_by_ωB97M-V_L_per_mol_s": 7.5}, {"celsius": 80, "barrier_by_ωB97M-V_kJ_per_mol": 41.5, "log10_of_the_rate_per_second_with_1_mol_per_L_of_etchant": {"ωB97M-V": 6.7, "PBE0-D3(BJ)": 5.9, "r²SCAN-D4": 7.0, "LC-ωPBE-D3(BJ)": 5.2, "ωB97M-V in C-PCM": 6.7}}], "no_reactants'_complex": "By ωB97M-V at 25 °C, the lowest that was found lies above both the separate reactants and a saddle or held point that leads on from it, so it's left out, and the path starts from the separate reactants.", "net_reaction": {"about": "That bond's reaction with the neutral reagent, between separate molecules in the continuum with no explicit water, each at 1 mol/L but for water, which is pure. Against eight measured equilibria, ωB97M-V's net reactions are 28 kJ/mol (109%) too favourable for the four in which HF replaces a borate's OH, and 6 (47%) off on average for the rest.", "smiles": "O + [SiH3]O[Si]([SiH3])([SiH3])[SiH3] >> O[Si]([SiH3])([SiH3])O[SiH3] + [SiH4]", "free_energy_at_25_C_kJ_per_mol": {"ωB97M-V": -99.6, "PBE0-D3(BJ)": -76.6, "r²SCAN-D4": -91.5, "LC-ωPBE-D3(BJ)": -84.1, "CCSD(T)": -93.0, "ωB97M-V in C-PCM": -103.8}, "energy_without_thermal_terms_by_ωB97M-V_kJ_per_mol": -83.4}, "other_saddles_or_held_points": {"about": "These are the structures' own B3LYP-D4 energies, with no thermal terms, above the separate reactants. None is on the paths above.", "list": [{"between": ["the reactants' complex", "intermediate 2"], "is_a_saddle": true, "energy_kJ_per_mol": 9.0, "changing_bonds_ang": ["Si–Si 2.42", "Si–O 2.17", "O–H 1.33", "O–H 1.12"]}]}, "starts_in_the_search": 9137, "series": ["Si–SiH₃, with SiH₃ or OSiH₃ on the centre, in which what changes is the number of OSiH₃ groups on the centre", "Si(OSiH₃)(SiH₃)₂–SiH₃ with each etchant"], "structures_ang": {"the separate cluster": ["Si -1.053 0.583 2.616", "O -0.591 -0.292 1.300", "Si 0.070 -0.234 -0.226", "Si 2.271 0.591 -0.116", "Si 0.070 -2.420 -1.088", "Si -1.213 1.175 -1.609", "H 0.110 1.326 3.163", "H -1.571 -0.360 3.632", "H -2.113 1.548 2.233", "H 2.855 0.616 -1.483", "H 2.290 1.974 0.434", "H 3.120 -0.270 0.751", "H -1.315 -2.955 -1.170", "H 0.876 -3.326 -0.227", "H 0.660 -2.408 -2.453", "H -2.615 0.690 -1.710", "H -0.616 1.198 -2.971", "H -1.234 2.564 -1.076"], "saddle 1": ["Si -2.440 -3.501 0.198", "O -0.954 -2.811 0.205", "Si -0.187 -1.304 0.340", "Si 2.097 -1.799 0.222", "Si -0.960 -0.044 -1.489", "Si -0.857 -0.398 2.397", "O 1.104 1.029 0.634", "O 0.570 3.852 -1.855", "O 2.304 1.998 -1.255", "O -0.324 3.380 0.798", "H -2.486 -4.584 1.212", "H -3.485 -2.493 0.515", "H -2.720 -4.081 -1.139", "H 2.826 -1.360 1.442", "H 2.739 -1.160 -0.957", "H 2.308 -3.272 0.092", "H 0.099 0.173 -2.510", "H -2.062 -0.800 -2.154", "H -1.504 1.280 -1.096", "H 0.297 -0.136 3.298", "H -1.618 0.869 2.235", "H -1.757 -1.357 3.106", "H 1.731 0.996 1.370", "H 1.249 3.110 -1.692", "H -0.086 3.464 -2.453", "H 2.400 1.318 -1.938", "H 1.690 1.447 -0.254", "H -0.112 3.679 -0.113", "H 0.136 2.505 0.841"], "intermediate 1": ["Si -1.881 -3.261 -0.745", "O -1.595 -1.973 0.197", "Si -0.311 -0.657 0.431", "Si 1.521 -2.123 0.226", "Si -1.217 0.407 -1.457", "Si -1.259 -0.298 2.549", "O 0.937 0.776 0.634", "O 1.547 4.065 -1.239", "O 2.616 1.455 -1.342", "O -0.227 3.185 0.775", "H -3.190 -3.134 -1.447", "H -0.831 -3.438 -1.790", "H -1.927 -4.521 0.051", "H 2.555 -1.828 1.262", "H 2.208 -1.970 -1.090", "H 1.179 -3.571 0.358", "H -1.320 -0.570 -2.582", "H -2.616 0.843 -1.172", "H -0.497 1.598 -1.988", "H -0.541 0.696 3.401", "H -2.665 0.190 2.426", "H -1.331 -1.563 3.339", "H 1.492 0.690 1.425", "H 1.976 3.191 -1.376", "H 0.894 3.880 -0.528", "H 2.355 0.957 -2.131", "H 1.990 1.148 -0.625", "H -0.064 3.543 1.660", "H 0.204 2.283 0.777"], "saddle 2": ["Si 1.419 -0.108 -2.518", "O 0.244 0.378 -1.455", "Si 0.081 0.789 0.150", "Si -1.741 2.275 0.328", "Si 2.097 1.726 0.939", "Si -0.202 0.744 3.886", "O -0.244 -0.660 0.904", "O 0.376 -3.096 -0.157", "O -1.472 -3.287 -2.171", "O -2.347 -0.647 -2.342", "H 0.957 -1.336 -3.202", "H 1.646 0.967 -3.511", "H 2.672 -0.377 -1.772", "H -2.964 1.570 0.797", "H -2.041 2.899 -0.991", "H -1.426 3.364 1.288", "H 2.815 2.410 -0.177", "H 3.003 0.686 1.493", "H 1.828 2.738 1.992", "H -0.701 2.176 4.038", "H 1.127 0.924 4.613", "H -0.983 0.143 5.052", "H -0.276 -0.473 1.897", "H 0.205 -2.216 0.259", "H 1.301 -3.064 -0.446", "H -1.007 -3.514 -2.991", "H -0.764 -3.243 -1.481", "H -2.079 -1.595 -2.298", "H -1.526 -0.173 -2.124"], "intermediate 2": ["Si -1.642 2.034 1.651", "O -0.146 1.495 1.218", "Si 0.710 0.152 0.766", "Si 2.755 0.902 -0.108", "Si 0.937 -1.243 2.653", "Si -2.426 -2.216 1.040", "O -0.099 -0.639 -0.449", "O 1.092 0.934 -3.962", "O 1.376 -1.586 -2.675", "O -1.170 1.017 -2.405", "H -2.633 1.689 0.604", "H -1.562 3.506 1.799", "H -2.052 1.425 2.939", "H 2.550 1.704 -1.344", "H 3.443 1.757 0.896", "H 3.643 -0.247 -0.426", "H -0.296 -1.272 3.483", "H 1.283 -2.633 2.254", "H 2.043 -0.731 3.513", "H -2.110 -3.407 1.934", "H -3.166 -1.370 2.066", "H -3.639 -2.797 0.325", "H -0.883 -1.227 -0.068", "H 0.275 1.080 -3.424", "H 1.759 1.507 -3.555", "H 1.357 -0.754 -3.196", "H 0.851 -1.363 -1.879", "H -1.403 1.851 -1.969", "H -0.849 0.432 -1.680"], "saddle 3": ["Si -1.567 2.109 1.651", "O -0.081 1.547 1.216", "Si 0.726 0.167 0.763", "Si 2.796 0.860 -0.105", "Si 0.944 -1.185 2.686", "Si -2.388 -2.240 0.912", "O -0.117 -0.625 -0.405", "O 1.003 0.934 -3.934", "O 1.319 -1.579 -2.614", "O -1.243 0.928 -2.362", "H -2.549 1.854 0.569", "H -1.449 3.567 1.885", "H -2.025 1.441 2.893", "H 2.619 1.644 -1.358", "H 3.506 1.720 0.881", "H 3.663 -0.311 -0.400", "H -0.325 -1.275 3.459", "H 1.375 -2.563 2.328", "H 1.977 -0.610 3.593", "H -2.036 -3.445 1.761", "H -3.195 -1.441 1.915", "H -3.510 -2.825 0.077", "H -0.970 -1.273 0.028", "H 0.186 1.051 -3.389", "H 1.661 1.512 -3.518", "H 1.295 -0.760 -3.153", "H 0.806 -1.334 -1.813", "H -1.540 1.751 -1.946", "H -0.882 0.380 -1.620"], "the products' complex": ["Si -0.060 2.235 -1.870", "O 0.121 0.752 -1.193", "Si 0.910 -0.143 -0.026", "Si 3.058 0.823 0.236", "Si 1.130 -2.297 -0.973", "Si -2.884 -0.556 -1.636", "O 0.114 -0.162 1.365", "O -1.148 -2.381 2.079", "O -1.903 1.552 1.749", "O 1.322 0.639 3.589", "H -1.032 3.047 -1.096", "H 1.246 2.943 -1.895", "H -0.558 2.067 -3.255", "H 3.886 0.026 1.185", "H 2.986 2.213 0.772", "H 3.809 0.887 -1.051", "H 1.874 -3.209 -0.058", "H -0.180 -2.938 -1.271", "H 1.897 -2.244 -2.251", "H -2.970 0.907 -1.413", "H -4.247 -1.075 -1.921", "H -2.008 -0.841 -2.797", "H -0.682 -1.540 1.797", "H -1.842 -2.503 1.414", "H -2.358 -1.223 -0.424", "H -2.245 1.781 0.873", "H -1.151 0.920 1.569", "H 2.031 0.000 3.752", "H 0.882 0.319 2.749"]}, "run_times": ["search by a learned potential (OrbMol-v2) plus a model of solvation (29 atoms): 854 s on 32 vCPUs (AMD EPYC).", "convergence of saddles, with the descents to their ends, by B3LYP-D4 in C-PCM water, in PySCF, 10 runs (29 atoms): 145 to 1,649 s each on 8 vCPUs (AMD EPYC, Intel Xeon).", "relaxation of the lowest candidates by B3LYP-D4 in C-PCM water, in PySCF, 6 runs (18 to 29 atoms): 189 to 717 s each on 8 vCPUs (AMD EPYC, Intel Xeon).", "vibrations by B3LYP-D4 in C-PCM water, in PySCF, 7 runs (29 atoms): 631 to 923 s each on 32 vCPUs (AMD EPYC, Intel Xeon).", "def2-TZVPD single points in PySCF, in four functionals in SMD water, and in ωB97M-V also in C-PCM and a vacuum, 17 runs (3 to 29 atoms): 18 to 1,401 s each on 4 vCPUs (AMD EPYC, Intel Xeon).", "search by a learned potential (OrbMol-v2) plus a model of solvation, 3 runs (11 to 18 atoms): 137 to 298 s each on 16 vCPUs (AMD EPYC).", "vibrations by B3LYP-D4 in C-PCM water, in PySCF, 2 runs (16 to 18 atoms): 168 to 272 s each on 16 vCPUs (AMD EPYC, Intel Xeon).", "relaxation of the lowest candidates by B3LYP-D4 in C-PCM water, in PySCF, 4 runs (3 to 16 atoms): 15 to 224 s each on 4 vCPUs (AMD EPYC).", "vibrations by B3LYP-D4 in C-PCM water, in PySCF, 3 runs (3 to 11 atoms): 7 to 101 s each on 4 vCPUs (AMD EPYC).", "search by a learned potential (OrbMol-v2) plus a model of solvation, 2 runs (3 to 5 atoms): 10 to 16 s each on 4 vCPUs (AMD EPYC)."]}